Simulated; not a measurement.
{"formula": "TlBr", "space_group": "Cmcm", "property": "spin–orbit splittings at the band edges", "method": {"name": "r²SCAN with spin–orbit coupling", "program": "dft", "known_error": "In our tests on 11 semiconductors with no atom heavier than tellurium, r²SCAN's split-off energies were typically 5% under the measured ones (in Carrier and Wei, arXiv:cond-mat/0403409), while its gaps are usually too narrow, and its spin splittings have had only one test against measurement (Sakano et al., arXiv:1205.3005)."}, "notes": ["The bands, and so the gap, were made self-consistent with spin–orbit coupling, with no atom moved.", "The crystal has an inversion, which with time reversal keeps every level twofold, so no band's spins are split.", "Coordinates of k are in the reciprocal axes of the conventional cell.", "The remaining notes are on the crystal's structure and ground state.", "A real form can lie above another if it is made at high pressure or temperature. DFT can also misrank two forms, as r²SCAN puts rutile above anatase, and hcp Co above bcc.", "Without spin–orbit coupling, the gap in r²SCAN+rVV10 of a halide of Tl or Pb is typically about 10% too narrow.", "With spin–orbit coupling a gap in r²SCAN+rVV10 is usually too narrow, so it needn't be nearer the real one than the gap without."], "values": {"r²SCAN_gap_without_the_coupling_eV": 2.43, "r²SCAN_gap_with_the_coupling_eV": 2.13, "valence_top_at": "near k = (0, 1, 0.41)", "conduction_bottom_at": "near k = (0.44, 0, 0)", "valence_spin_splitting_meV": 0, "valence_spin_splitting_coefficient_α_eV_Å": 0, "conduction_spin_splitting_meV": 0, "conduction_spin_splitting_coefficient_α_eV_Å": 0}, "measured": ["Measured on TlBr (Pm-3m): band gap 2.68 eV.", "Measured on TlBr (cubic, Pm-3m): band gap 2.68 eV (298 K)."], "structure": {"cell": {"a": 4.31, "b": 12.223, "c": 4.963}, "sites": [["Tl", "4c", 0, 0.1081, 0.25], ["Br", "4c", 0, 0.3628, 0.25]], "relaxed_in": "r²SCAN+rVV10", "starting_structure": "a calculated one from the Materials Project"}, "ground_state": {"method": "r²SCAN+rVV10", "program": "dft", "energy_above_hull_meV_per_atom": 9, "magnetic_order": "none"}, "notes_on_the_results": {"notes": ["Without the coupling, neither edge is a threefold level that lies clear of the other bands, so no split-off energy is given.", "The remaining notes are on the crystal's structure and ground state.", "The crystal lies 9 meV per atom above another structure of this formula, a measured one (COD 9008825) in space group Pm-3m."]}, "run_times": {"this_property": ["r²SCAN single point, 2 runs (4 atoms): 6 s (72 k-points) and 6 s (270 k-points) on 4 vCPUs (AMD EPYC).", "r²SCAN single point with band energies, 3 runs (4 atoms, 72 k-points): from 5 s (bands at 25 k-points) to 11 s (bands at 97 k-points) on 4 vCPUs (AMD EPYC), summing to 21 s.", "r²SCAN+SOC single point with band energies (4 atoms, 72 k-points, with a search for the band edges over many further k-points): 8 s on 16 vCPUs (AMD EPYC).", "Together these used 4.3 vCPU-minutes."]}}